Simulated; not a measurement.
{"formula": "YAgSnS3", "space_group": "C2/m", "property": "orbital make-up of the electronic states", "method": {"name": "r²SCAN, with Löwdin's projections of the states", "program": "our DFT code", "known_error": "In our tests on 61 crystals, our DFT code and VASP agreed within 0.05 eV on a centre and 1 point on a share nine times in ten, but another choice of orbitals often changes a share by 10 to 60% of itself, and typically moves a centre by 0.1 eV, or by 0.3 for an early metal's d and 0.7 for a metal's p."}, "notes": ["Our DFT code projects the states on free atoms' orbitals, made orthogonal by Löwdin's method, and our own script averages over energy, so counts and shares are approximate.", "A shell's centre is the mean energy of the middle 80% of its filled states, over all its element's atoms, and its marks are the means around their 10% and 90% points. Its count includes its share of the bonds, so a formally empty shell has one too.", "Energies are from the valence-band top, and states are counted down to −12 eV, or −17 for Y 4d, Sn 5s, Sn 5p and S 3p. A shell may have gaps between its marks, so its centre is a mean and needn't be a level. Weight in a distant band can pull a mark far out, and the centre too.", "The shares of the highest filled and the lowest empty state are means over any states that are degenerate with them. Those within 0.3 eV can differ, since a flatter band nearby can outweigh that state.", "The rest of the states lies in shells that aren't named, such as most elements' outer s, or in no orbital, as between the atoms. Most metals' empty p shells aren't projected on, so their neighbours' counts and shares take in part of that weight.", "The d shell of Y is wide enough to take in part of the neighbours' states, so its weight in the filled states can be too high.", "These states are calculated without spin–orbit coupling, which would split Sn 5p.", "The remaining notes are on the crystal's structure and ground state.", "r²SCAN puts Cu's and Ag's filled d levels too high, so such a compound's gap is typically 0.6 to 1.1 eV too narrow, and can close."], "structure": {"cell": {"a": 17.248, "b": 3.907, "c": 8.325, "beta": 104.38}, "sites": [["Ag", "4i", 0.025, 0, 0.7153], ["Y", "4i", 0.3355, 0, 0.4106], ["Sn", "4i", 0.3675, 0, 0.9231], ["S", "2a", 0, 0, 0], ["S", "2d", 0, 0.5, 0.5], ["S", "4i", 0.1713, 0, 0.3559], ["S", "4i", 0.1827, 0, 0.8227]], "relaxed_in": "r²SCAN", "starting_structure": "a calculated one from the Open Quantum Materials Database"}, "values": {"filled_shells": {"Ag 4d": {"electrons_per_atom": 9.8, "centre_eV": -3.7, "lower_mark_eV": -4.9, "upper_mark_eV": -1.8}, "Y 4d": {"electrons_per_atom": 1.8, "centre_eV": null, "lower_mark_eV": null, "upper_mark_eV": -1.5}, "Sn 5s": {"electrons_per_atom": 1.9, "centre_eV": -5.69, "lower_mark_eV": -8.2, "upper_mark_eV": -1.0}, "Sn 5p": {"electrons_per_atom": 1.5, "centre_eV": null, "lower_mark_eV": null, "upper_mark_eV": -1.7}, "S 3p": {"electrons_per_atom": 4.8, "centre_eV": -2.94, "lower_mark_eV": -5.2, "upper_mark_eV": -1.0}}, "shares_within_0.3_eV_of_the_valence_band_top_percent": {"S 3p": 61, "Ag 4d": 17, "Sn 5s": 13, "Y 4d": 4, "Sn 5p": 3, "the rest": 3}, "shares_within_0.3_eV_of_the_conduction_band_bottom_percent": {"Sn 5p": 36, "Y 4d": 24, "S 3p": 8, "Ag 4d": 1, "the rest": 30}, "shares_of_the_highest_filled_state_percent": {"S 3p": 64, "Sn 5s": 25, "Ag 4d": 5, "Y 4d": 2, "Sn 5p": 2, "the rest": 4}, "shares_of_the_lowest_empty_state_percent": {"Sn 5p": 40, "Y 4d": 20, "S 3p": 5, "Ag 4d": 1, "the rest": 33}}, "ground_state": {"method": "r²SCAN", "program": "our DFT code", "energy_above_hull_meV_per_atom": 83, "magnetic_order": "none"}, "notes_on_the_results": {"notes": ["Part of Y 4d lies far down, among the s bands, which pull its lower mark down to −12.4 eV, and can pull its centre too, which comes out at −4.19 eV, so neither is given as a value.", "Part of Sn 5p lies far down, among the s bands, which pull its lower mark down to −12.6 eV, and can pull its centre too, which comes out at −4.59 eV, so neither is given as a value."]}, "run_times": {"this_property": ["Our DFT code, r²SCAN single point with density of states (12 atoms, 147 k-points, 1,575-point k-mesh for the density of states): 65 s on 16 vCPUs (Intel Xeon)."]}}